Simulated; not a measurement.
{"formula": "TaPd3", "space_group": "I4/mmm", "property": "phonon spectrum", "method": {"name": "harmonic phonons by finite displacements in r²SCAN", "program": "The DFT code for the forces and phonopy 4.13 for the interpolation, with our own scripts for the force constants and sums", "known_error": "In our tests on crystals that r²SCAN makes metals without moments, the entropy at 298 K was typically 2% from the measured one and at worst 13% too low (13 crystals), the highest optical frequency at Γ, without any longitudinal shift, typically 4% and at worst 14% (14), and the zone's boundary wasn't tested."}, "notes": ["The force constants are from frozen waves at 4 distinct wavevectors, on a superlattice that is at least 7 Å across.", "The electrons are smeared by 0.15 eV, which weakens any anomaly that comes from the Fermi surface.", "On a superlattice under 10 Å across the displacements may be off by 5% or more, since it has few of the long waves on which they rest.", "The sums over the modes are given whether or not the crystal survives to each temperature, and leave out anharmonicity, thermal expansion and the electrons' part.", "The k-points can move a metal's low modes far: in our tests a denser mesh raised one by half in one metal, and made a large imaginary one real in another.", "An instability that the Fermi surface causes between the calculated wavevectors could be missed, as could a weak one to a uniform strain.", "The Debye temperature is that of a Debye spectrum with the same mean frequency, and can lie far from the usual one, which rests on the sound waves.", "The dispersion's lines are in the reciprocal axes of the conventional cell, and run from Γ up to the wave that doubles the primitive cell. A point with * is interpolated, which is least sure for the lowest branches, and can make a real mode imaginary. On a superlattice under 10 Å across, a low mode with * can be off by half or more, as one was in our test of HfVGe.", "Wavevectors q are in the reciprocal axes of the conventional cell.", "The values leave out spin–orbit coupling."], "values": {"has_imaginary_modes": false, "highest_frequency_cm-1": 232, "optical_frequencies_at_gamma_cm-1": [123, 125, 125, 153, 156, 156, 196, 216, 216], "frequencies_at_zone_boundary_cm-1": {"q = (1/2, 1/2, 0)": [79, 87, 94, 96, 115, 116, 146, 148, 149, 187, 225, 229], "q = (0, 0, 1)": [94, 94, 111, 111, 122, 122, 138, 144, 166, 167, 219, 219], "q = (1/2, 0, 1/2)": [98, 100, 110, 128, 135, 138, 153, 169, 175, 188, 191, 200]}, "dispersion_cm-1": {"(ζ, 0, 0)": {"ζ = 0": [0, 0, 0, 123, 125, 125, 153, 156, 156, 196, 216, 216], "ζ = 1/4*": [62, 69, 93, 117, 119, 128, 151, 166, 176, 187, 203, 212], "ζ = 1/2*": [102, 106, 109, 114, 130, 143, 164, 169, 172, 188, 190, 199], "ζ = 3/4*": [104, 105, 115, 127, 129, 130, 134, 144, 173, 177, 210, 211], "ζ = 1": [94, 94, 111, 111, 122, 122, 138, 144, 166, 167, 219, 219]}, "(ζ, ζ, 0)": {"ζ = 0": [0, 0, 0, 123, 125, 125, 153, 156, 156, 196, 216, 216], "ζ = 1/8*": [43, 45, 73, 119, 120, 129, 144, 164, 170, 192, 204, 219], "ζ = 1/4*": [70, 82, 108, 113, 118, 133, 134, 172, 182, 182, 186, 224], "ζ = 3/8*": [80, 95, 95, 107, 121, 125, 134, 145, 167, 187, 213, 228], "ζ = 1/2": [79, 87, 94, 96, 115, 116, 146, 148, 149, 187, 225, 229]}, "(0, 0, ζ)": {"ζ = 0": [0, 0, 0, 123, 125, 125, 153, 156, 156, 196, 216, 216], "ζ = 1/4*": [28, 28, 54, 124, 124, 126, 151, 153, 153, 195, 216, 216], "ζ = 1/2*": [55, 55, 102, 120, 120, 134, 143, 143, 146, 191, 217, 217], "ζ = 3/4*": [80, 80, 116, 116, 130, 130, 140, 141, 142, 182, 218, 218], "ζ = 1": [94, 94, 111, 111, 122, 122, 138, 144, 166, 167, 219, 219]}}, "density_of_states": {"bin_width_cm-1": 20, "percent_of_modes": [0, 0, 1, 3, 12, 18, 19, 13, 10, 12, 9, 4]}, "mean_frequency_cm-1": 144, "mean_frequency_by_element_cm-1": {"Ta": 114, "Pd": 154}, "debye_temperature_of_the_mean_frequency_K": 276, "widest_gap_cm-1": 0, "zero_point_energy_meV_per_atom": 26.7, "vibrational_free_energy_meV_per_atom": {"50 K": 26, "100 K": 22, "200 K": 2, "298 K": -30, "600 K": -172, "1000 K": -419}, "vibrational_entropy_J_per_K_mol_atoms": {"50 K": 3.2, "100 K": 12.2, "200 K": 26.4, "298 K": 35.8, "600 K": 52.8, "1000 K": 65.5}, "isochoric_heat_capacity_J_per_K_mol_atoms": {"50 K": 8.0, "100 K": 17.6, "200 K": 22.7, "298 K": 23.9, "600 K": 24.7, "1000 K": 24.8}, "isochoric_specific_heat_at_298_K_J_per_g_K": 0.191, "mean_on_site_force_constant_N_per_m": {"Ta": 144, "Pd": 160}, "rms_displacement_along_one_axis_at_298_K_Å": {"Ta": 0.061, "Pd": 0.064}, "rms_displacement_along_one_axis_at_0_K_Å": {"Ta": 0.029, "Pd": 0.034}, "rms_displacement_by_axis_at_298_K_Å": {"Ta": {"c": 0.062, "perpendicular to c": 0.061}, "Pd": {"c": 0.065, "perpendicular to c": 0.063}}}, "structure": {"cell": {"a": 3.894, "c": 8.007}, "sites": [["Ta", "2a", 0, 0, 0], ["Pd", "2b", 0, 0, 0.5], ["Pd", "4d", 0, 0.5, 0.25]], "relaxed_in": "r²SCAN", "starting_structure": "a measured one from the Crystallography Open Database"}, "ground_state": {"method": "r²SCAN", "program": "dft", "energy_above_hull_meV_per_atom": 0, "magnetic_order": "none"}, "notes_on_the_results": {"notes": ["The zone's boundary is listed only where a wave doubles the cell. The softest mode there has 94% of its kinetic energy on Pd. Pd moves furthest.", "The spectrum has no gap wider than 6 cm⁻¹."]}, "run_times": {"this_property": ["r²SCAN single point (4 atoms, 2,304 k-points): 14 s on 4 vCPUs (AMD EPYC).", "r²SCAN single point, 15 runs: from 15 s (4 atoms, 2,304 k-points) to 77 s (8 atoms, 1,152 k-points) on 16 vCPUs, summing to 9.5 min.", "phonopy, phonon spectrum and thermal properties from given force constants (4 atoms): 2 s on 4 vCPUs (Intel Xeon).", "phonopy, phonon density of states from given force constants (4 atoms): 2 s on 4 vCPUs (Intel Xeon).", "phonopy, phonon dispersion from given force constants (4 atoms): 1 s on 4 vCPUs (Intel Xeon).", "Together these used 2.6 vCPU-hours."]}}